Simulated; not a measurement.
{"defect": "F in place of O", "place": "7.2 Å from the electrode's outer plane at interface 1, in the amorphous SiO₂", "stack": "amorphous SiO₂ between Ru(0001) electrodes with 1.1 more O per nm²", "series": ["F in place of O, in a stack of amorphous SiO₂ between Ru(0001) electrodes with 1.1 more O per nm², by its depth"], "model": "The clean cell has 185 atoms and an area of 95 Å², with sides of 9.8 and 9.8 Å. It repeats the electrode and the oxide with no vacuum, so it's a shorted capacitor with two interfaces, whose outer planes of metal are 21.1 Å apart. The electrode is 5 atomic planes of hcp Ru(0001). It has r²SCAN's lattice. The oxide has 1 O atom beyond its formula for each interface. The learned potential PET-MAD melted the oxide and cooled it over 19 ps to its bulk's density, with springs that kept the electrode whole, the silica fully bonded and the layers from mixing. r²SCAN took the lowest of 2 such stacks, tried 14 local disturbances on it (none of the last round lowered it by over 0.06 eV), and relaxed its atoms and period. A later switch of two bonds lowered it by 0.7 eV, and is included. It is one model, and a real interface has many structures. A barrier comes from a straight line through the oxide's inner potentials, extended towards the metal, though in a glass they can bend. ", "method": "Plane-wave PAW DFT, with waves that fade out about a cutoff of 510 eV and end at 561, a shifted 2×2×1 k-mesh and 0.2 eV of Gaussian smearing, extrapolated to none. The meta-GGA r²SCAN and the screened hybrid HSE06 each relaxed all the atoms, and the meta-GGA LAK is a single point on r²SCAN's structures. Each functional's last run had a search for lower electronic states, and a free spin unless a note says otherwise. A hybrid gives the oxide the widest gap of these, and is the least suited to the metal. The learned potential PET-MAD relaxed 15 starts at this site. r²SCAN relaxed 2 of the resulting forms, and then the lowest with its ions moved as for a higher and a lower charge. HSE06 began from r²SCAN's lowest, from any near rival of another charge, and with those moves if a level lay near the Fermi level. Before r²SCAN's lowest form was chosen, another learned potential relaxed 64 distortions of the best so far, and r²SCAN relaxed 3 of the new forms that it gave. The lattice is the clean stack's. Every formation energy includes r²SCAN's step to a 4×4×1 mesh, which is +0.00 eV. The oxide's band edges are its bulk's in the same functional, lined up by the potential at its inner atoms. A glass's lie in the tails of its bands. The cell is neutral, so any charge on the defect comes from the electrodes, whose Fermi level sets it. Every value is for this cell's 10.5 × 10¹³ defects per cm², with no correction to a lone defect. Inside the oxide that density favours smaller charges, lowers a positive defect's levels and raises a negative one's. No value has vibrations or temperature.", "known_errors": "Against 10 measured barriers for electrons, in stacks with stoichiometric interfaces, HSE06 was 1.34 eV off on average (42% of their size), mostly too low. That failed our check, as it did no better between like cases than predicting no change. Against 8 measured barriers for electrons, in stacks with oxidised interfaces, HSE06 was 0.80 eV off on average (25% of their size), mostly too low. That failed our check, as it did no better between like cases than predicting no change. A defect's shift of the barrier had the measured sign in 9 of 9 cases in HSE06, as a median over sites, though 7 of those medians were under 0.1 eV. No formation energy or size of a shift was checked. Where this model's barriers differ from a real gate's, a defect inside the oxide can take another charge there, and its energy differs by about its charge times that. In r²SCAN, doubling the cell's area (at one k-point) lowered the formation energies of charged defects inside the oxide by 0.07 to 0.21 eV in HfO₂ (four cases, averaging 3.5% of their mean size) and by 0.4 to 0.5 eV in SiO₂ (three, 23%). It moved two in amorphous Al₂O₃ by −0.1 and +0.7 eV, the second of which had rebuilt the small cell's glass, and two at an interface by up to 0.06 eV. A harder search, from other random starts, agreed within 0.02 eV in 22 of 23 sampled cases, and lowered one O vacancy in a glass by 1.4 eV (23%). Both used only PET-MAD. Further starts from another learned potential lowered 5 of 50 cases by over 0.1 eV, by a median of 0.4 eV (19%) and up to 4.8, and the method says whether this case had those. No search annealed, so a lower form can still be missed, above all in a glass.", "notes": ["In HSE06 charge +1 is only 0.25 eV higher, and may well be the lower for a lone defect.", "With a free spin HSE06 makes a false magnet of this electrode (0.32 μB on its average atom), which its values here include.", "In HSE06 and LAK the spins of far atoms differ from the clean stack's, which adds noise to that energy."], "conventions": "A formation energy exchanges atoms with F₂ molecules and O₂ molecules. Edges and peaks count from the Fermi level, and the near atoms' places from the defect, with z rising through the oxide from interface 1 to 2. The barrier runs from the Fermi level to the oxide's conduction edge, and HSE06's is for its own relaxed stack. The bands' shift fades towards a far electrode because the two are shorted. A peak is one in the density of Kohn–Sham states on the oxide's atoms near the defect, between −5 and +2.8 eV, and isn't a charge transition level. An orbital of both spins that lay wholly on those atoms would count as two states. The defect's charge state counts from the clean site, and is inferred from the count of electrons, the spin and the electrode's gain of Bader electrons, where those agree. Other charge states are given if they were found within 0.7 eV in r²SCAN, or 0.35 in HSE06. The electrode's gain is a tenth to four fifths of the charge, since the oxide's polarisation offsets part of it, and its outer layer can take part.", "the_site_in_the_clean_stack_in_r²SCAN": [{"atom": "O164", "bonds_angstrom": ["Si 1.60", "Si 1.63"], "bader_charge": -1.69}], "formation_energy_eV": {"HSE06": 1.92, "LAK": 1.65, "r²SCAN": 1.86}, "inferred_charge_state": {"HSE06": "0", "LAK": "0", "r²SCAN": "0"}, "other_charge_states_found_eV_higher": {"HSE06": {"+1": 0.25}, "LAK": {"+1": 0.58}, "r²SCAN": {"+1": 0.37}}, "electron_barrier_of_the_clean_interface_eV": {"HSE06": 3.37, "LAK": 2.76, "r²SCAN": 3.07}, "agreement_of_the_functionals": {"formation_energy": "the same sign in all, with a spread of 0.27 eV, or 15% of its mean size"}, "relaxed_structure": {"HSE06": {"bonds_angstrom": {"F186": {"Si102": 1.57}}, "largest_move_of_a_host_atom_angstrom": {"within 5 Å": 1.17, "beyond": 0.26}, "near_atoms_angstrom": {"F186": [0.0, 0.0, 0.0], "Si102": [0.78, 0.29, 1.32], "O109": [0.09, -0.57, 2.51], "O84": [2.36, 0.0, 1.06], "O160": [0.61, 1.84, 1.72], "O88": [-0.64, -0.65, -2.57], "O169": [-2.63, -1.46, 0.58], "O167": [-1.03, 1.91, -2.19], "Si122": [-1.79, 0.52, -2.5], "O92": [1.62, -2.09, -1.72], "O86": [-2.89, 0.35, -1.32], "Si115": [0.91, -1.11, -2.85], "O142": [1.38, 2.74, -1.01], "Si157": [-0.14, 3.07, -1.58], "O172": [1.83, 0.23, -3.02], "Si134": [3.59, 0.88, 0.44], "Si153": [-3.68, -0.56, -0.28]}}, "r²SCAN": {"bonds_angstrom": {"F186": {"Si102": 1.57}}, "largest_move_of_a_host_atom_angstrom": {"within 5 Å": 1.2, "beyond": 0.26}}}, "other_minima_without_the_electronic_search": {"HSE06": [{"eV_higher": 0.25, "bonded_to": "two Si"}], "r²SCAN": [{"eV_higher": 0.37, "bonded_to": "two Si"}, {"eV_higher": 0.49, "bonded_to": "one Si", "spin_in_the_oxide_muB": 1.0}, {"eV_higher": 0.84, "bonded_to": "one Si"}]}, "electrons": {"HSE06": {"oxide_edges_nearest_the_defect_in_the_clean_stack_eV": {"valence": -4.14, "conduction": 3.34}, "those_edges_as_the_layer_of_defects_shifts_them_eV": {"valence": -4.15, "conduction": 3.32}, "peaks_that_it_adds_in_that_gap": [{"eV": -1.28, "state": "filled", "states_on_the_near_atoms": 0.8, "mostly_on": ["Si115", "O92"]}, {"eV": 2.04, "state": "empty", "states_on_the_near_atoms": 0.6, "mostly_on": ["Si115", "O92"]}], "bader_electrons_gained_by_the_electrode": 0.02, "bader_charges": {"F186": -0.87, "Si102": 3.34}, "their_changes_from_the_clean_stack": {"Si102": 0.01}, "spin_on_the_near_atoms_muB": 0.85, "shift_of_the_oxide's_bands_eV_by_distance_from_that_interface": {"6 Å": 0.0, "10 Å": -0.09, "12 Å": -0.08, "15 Å": -0.04, "17 Å": -0.03}}, "LAK": {"oxide_edges_nearest_the_defect_in_the_clean_stack_eV": {"valence": -3.47, "conduction": 2.75}, "those_edges_as_the_layer_of_defects_shifts_them_eV": {"valence": -3.49, "conduction": 2.73}, "peaks_that_it_adds_in_that_gap": [{"eV": -1.15, "state": "filled", "states_on_the_near_atoms": 0.8, "mostly_on": ["Si115", "O92", "O88", "O172"]}, {"eV": 1.9, "state": "empty", "states_on_the_near_atoms": 0.5, "mostly_on": ["Si115", "O92"]}], "bader_electrons_gained_by_the_electrode": 0.02, "bader_charges": {"F186": -0.88, "Si102": 3.39}, "their_changes_from_the_clean_stack": {"Si102": 0.01}, "spin_on_the_near_atoms_muB": 0.84, "shift_of_the_oxide's_bands_eV_by_distance_from_that_interface": {"6 Å": 0.01, "10 Å": -0.08, "12 Å": -0.08, "15 Å": -0.04, "17 Å": -0.01}}, "r²SCAN": {"oxide_edges_nearest_the_defect_in_the_clean_stack_eV": {"valence": -3.32, "conduction": 3.04}, "those_edges_as_the_layer_of_defects_shifts_them_eV": {"valence": -3.35, "conduction": 3.01}, "peaks_that_it_adds_in_that_gap": [{"eV": -0.93, "state": "filled", "states_on_the_near_atoms": 0.8, "mostly_on": ["Si115", "O92", "O88"]}, {"eV": 1.83, "state": "empty", "states_on_the_near_atoms": 0.5, "mostly_on": ["Si115", "O92"]}], "bader_electrons_gained_by_the_electrode": 0.03, "bader_charges": {"F186": -0.87, "Si102": 3.36}, "their_changes_from_the_clean_stack": {"Si102": 0.01}, "spin_on_the_near_atoms_muB": 0.83, "shift_of_the_oxide's_bands_eV_by_distance_from_that_interface": {"6 Å": -0.01, "10 Å": -0.09, "12 Å": -0.09, "15 Å": -0.04, "17 Å": -0.01}}}, "run_times": ["search of the defect's forms with the learned potential PET-MAD (185 atoms): 230 s on 16 vCPUs (Intel Xeon).", "relaxation with r²SCAN, 8 runs (185 atoms): 163 to 1,078 s each on 16 vCPUs (AMD EPYC, AMD EPYC 9755, Intel Xeon, Intel Xeon 6975P-C).", "single point with r²SCAN, 4 runs (185 atoms): 195 to 2,695 s each on 16 vCPUs (AMD EPYC, Intel Xeon 6975P-C, Intel Xeon Platinum 8488C).", "relaxations with a learned potential, and not DFT (185 atoms): 16 s on one shared H100.", "single point with r²SCAN (185 atoms): 23 s on one H100.", "relaxation with r²SCAN (185 atoms): 17 s on one H100.", "single point with HSE06 (185 atoms): 1,002 s on one H200.", "relaxation with HSE06, 5 runs (185 atoms): 77 to 164 s each on one H100.", "single point with HSE06, 3 runs (185 atoms): 198 to 344 s each on one H100.", "single point with LAK (185 atoms): 747 s on 16 vCPUs (AMD EPYC).", "single point with LAK, 2 runs (185 atoms): 43 to 48 s each on one H100."]}